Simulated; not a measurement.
{"formula": "NaCdPSe4", "space_group": "I-4", "property": "electric field gradients and quadrupole couplings", "method": {"name": "r²SCAN+rVV10", "program": "dft", "known_error": "In our tests on 74 crystals, 83 quadrupole couplings of various elements lay typically 10% from the measured ones, and within 25% four times in five, though small ones can be far off."}, "notes": ["The gradients are for atoms at rest. Vzz is the tensor's principal value of largest size. A coupling is the size of eQVzz/h, for the isotope's tabulated quadrupole moment Q (Stone, IAEA, INDC(NDS)-0833, 2021).", "The remaining notes are on the crystal's structure and ground state.", "The gap in r²SCAN+rVV10 is typically 20 to 30% too narrow, by our tests."], "structure": {"cell": {"a": 6.683, "c": 9.314}, "sites": [["Na", "2a", 0, 0, 0], ["Cd", "2b", 0, 0, 0.5], ["P", "2c", 0, 0.5, 0.25], ["Se", "8g", 0.1968, 0.2817, 0.3598]], "relaxed_in": "r²SCAN+rVV10", "starting_structure": "a calculated one from the Alexandria database"}, "values": {"sites": {"Na": {"Vzz_1e21_V_per_m2": 0.67, "asymmetry": 0.0, "Vzz_axis": "along c", "isotope": "23Na", "quadrupole_coupling_size_MHz": 1.7, "highest_NQR_line_MHz": 0.848}, "Cd": {"Vzz_1e21_V_per_m2": 3.99, "asymmetry": 0.0}, "P": {"Vzz_1e21_V_per_m2": 0.34, "asymmetry": 0.0}, "Se": {"Vzz_1e21_V_per_m2": 46.0, "asymmetry": 0.36}}}, "ground_state": {"method": "r²SCAN+rVV10", "program": "dft", "energy_above_hull_meV_per_atom": 81, "magnetic_order": "none"}, "run_times": {"this_property": ["r²SCAN+rVV10 single point with electric field gradients (7 atoms, 192 k-points): 45 s on 4 vCPUs (Intel Xeon)."]}}